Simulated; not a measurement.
{"formula": "Mg5Au2Ga5", "space_group": "C2/m", "property": "Mössbauer parameters", "of": {"nucleus": "197Au"}, "method": {"name": "r²SCAN", "program": "dft", "known_error": "Those of linear gold(I) were 11 to 38% too small, and those of square-planar gold(III) up to 1.9 mm/s off, most of all where the measured one is near zero."}, "notes": ["Spin–orbit coupling is left out, which can move the gradients at and beside Au. In our tests it moved some heavy elements' by next to nothing, and Bi's in Bi₂Se₃ by over half.", "The line was fitted to shifts from −1.47 to +2.45 mm/s, so one outside that range may be further off."], "values": {"sites": {"Au": {"isomer_shift_mm_per_s": null, "quadrupole_splitting_mm_per_s": 2.34, "Vzz_1e21_V_per_m2": 22.1, "asymmetry": 0.01, "Vzz_axis": "at 83° to its shortest bond (to Ga)"}}}, "structure": {"cell": {"a": 14.187, "b": 4.335, "c": 9.655, "beta": 130.21}, "sites": [["Mg", "2a", 0, 0, 0], ["Mg", "4i", 0.1009, 0, 0.4024], ["Mg", "4i", 0.1847, 0, 0.83], ["Au", "4i", 0.3478, 0, 0.7544], ["Ga", "2d", 0, 0.5, 0.5], ["Ga", "4i", 0.2742, 0, 0.337], ["Ga", "4i", 0.4336, 0, 0.1499]], "relaxed_in": "r²SCAN", "starting_structure": "a calculated one from the Alexandria database"}, "ground_state": {"method": "r²SCAN", "program": "dft", "energy_above_hull_meV_per_atom": 60, "magnetic_order": "none"}, "notes_on_the_results": {"notes": ["The parameters are for atoms at rest. Velocities are for the γ ray of 77.3 keV. The splitting has the sign of eQVzz, for the ground level's tabulated quadrupole moment Q of +547 mb (Stone, IAEA, INDC(NDS)-0833, 2021).", "At Au the isomer shift comes out as +4.33 mm/s.", "By Löwdin's projections in the DFT code, Au's d orbitals hold 9.66 electrons, and dxy + dx²−y² − (dxz + dyz)/2 − dz² is −0.06, with z along the axis of Vzz. These counts move charge from anions to cations, so they compare only between sites with like neighbours, and to about 0.03 electron. A positive imbalance makes Vzz more positive, but uneven p orbitals, which aren't counted, often outweigh it.", "The isomer shift is against a source in Pt, from the density at the nucleus by a straight line that is fitted to the measured shifts of 12 sites. It misses those by nearly a fifth of their range, so the shift isn't given as a value."]}, "run_times": {"this_property": ["r²SCAN single point with electric field gradients (12 atoms, 882 k-points): 3.6 min on 4 vCPUs (Intel Xeon).", "r²SCAN single point with electric field gradients on a coarser k-mesh as a check (12 atoms, 375 k-points): 70 s on 4 vCPUs (Intel Xeon).", "r²SCAN single point (12 atoms, 375 k-points): 24 s on 16 vCPUs (Intel Xeon).", "Together these used 25 vCPU-minutes."]}}